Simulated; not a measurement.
{"formula": "Nb3VMn8", "space_group": "P1", "property": "magnetic ground state among collinear orders", "method": {"name": "r²SCAN", "program": "dft", "known_error": "On metals of V to Ni other than oxides and halides in our tests, it told rightly whether a magnet has a net moment or is an antiferromagnet in 82 of 96, made strong magnets' net moments 14% too large on average, and gave moments to 13 of 22 that have no magnetic order. Its competing phases and elements may have used any of our builds. Put on one zero, their energies agreed within 0.13 meV per atom in nine of ten, but about one magnetic run in fifty ended in another state."}, "notes": ["The moments are spins alone, and a site's is that within a sphere whose radius is about 0.4 of its atom's shortest bond.", "A label such as Nb1 counts that element's sites, in the structure's order.", "Plain r²SCAN's moments in the antiferromagnetic metals that we tested were about right where the measured ones are large, but 1 to 2 μB too high where those are about 2 μB or less. Plain r²SCAN also gives moments, small or large, to many metals that have no magnetic order.", "r²SCAN's large moments on Mn made several metals' volumes over 5% too large in our tests."], "caution": "Some of these results are doubtful; see the notes after them.", "values": {"magnetic_order": "antiferromagnetic", "kind_of_order_is_decided_in_this_method": true, "net_moment_μB_per_formula_unit": 0.0, "site_moments_μB": {"Nb1": [0.27, -0.27], "Nb3": [0.1, -0.1], "V": [1.69, -1.69], "Mn4": [2.88, -2.88], "Mn8": [2.97, -2.97], "Mn1": [2.98, -2.98], "Mn6": [2.98, -2.98], "Mn3": [2.97, -2.97], "Mn7": [2.98, -2.98], "Mn2": [3.0, -3.0], "Mn5": [3.02, -3.02]}, "list_of_orders": [{"order": "the ground state's order (spins opposed in 2/3 of the Mn–Mn pairs at 2.45 Å, 2/3 at 2.51 Å, 2/3 of the Mn–V pairs at 2.83 Å, 38% of the Mn–Mn pairs at 4.29 Å and 2/3 at 4.33 Å)", "energy_meV_per_magnetic_atom": -77}, {"order": "spins opposed in 2/3 of the Mn–Mn pairs at 2.45 Å, 1/3 at 2.51 Å, 2/3 of the Mn–V pairs at 2.83 Å, 52% of the Mn–Mn pairs at 4.29 Å and 1/3 at 4.33 Å (0.2 μB on Nb)", "energy_meV_per_magnetic_atom": -71}, {"order": "spins opposed in 2/3 of the Mn–Mn pairs at 2.45 Å, 2/3 at 2.51 Å, 2/3 of the Mn–V pairs at 2.83 Å, 1/3 of the Mn–Mn pairs at 4.29 Å and 1/3 at 4.33 Å", "energy_meV_per_magnetic_atom": -57}, {"order": "spins opposed in all of the Mn–Mn pairs at 2.45 Å, all at 2.51 Å, all of the Mn–V pairs at 2.83 Å, 4/7 of the Mn–Mn pairs at 4.29 Å and none at 4.33 Å (0.4 μB on Nb)", "energy_meV_per_magnetic_atom": -42}, {"order": "spins opposed in none of the Mn–Mn pairs at 2.45 Å, none at 2.51 Å, all of the Mn–V pairs at 2.83 Å, none of the Mn–Mn pairs at 4.29 Å and none at 4.33 Å (0.8 μB on Nb, 2.1 μB on V and 2.3 μB on Mn)", "energy_meV_per_magnetic_atom": 0}]}, "structure": {"cell": {"a": 4.976, "b": 4.981, "c": 8.506, "alpha": 73.84, "beta": 74.32, "gamma": 60.34}, "sites": [["Nb", "1a", 0, 0, 0], ["Nb", "1a", 0.1167, 0.1256, 0.6221], ["Nb", "1a", 0.5105, 0.4535, 0.4933], ["V", "1a", 0.6319, 0.5725, 0.1193], ["Mn", "1a", 0.0505, 0.5332, 0.3019], ["Mn", "1a", 0.0634, 0.5548, 0.8113], ["Mn", "1a", 0.0767, 0.0157, 0.3097], ["Mn", "1a", 0.3154, 0.2889, 0.0607], ["Mn", "1a", 0.5476, 0.5651, 0.8063], ["Mn", "1a", 0.5618, 0.0234, 0.3098], ["Mn", "1a", 0.575, 0.0449, 0.815], ["Mn", "1a", 0.8166, 0.7873, 0.5595]], "relaxed_in": "r²SCAN", "starting_structure": "a calculated one from the Alexandria database"}, "ground_state": {"method": "r²SCAN", "program": "dft", "energy_above_hull_meV_per_atom": 70}, "notes_on_the_results": {"notes": ["By their coarse meshes of k-points, the list's energies can be several meV off.", "The crystal's relaxation began in space group R3m with 12 atoms in the primitive cell, and didn't keep that symmetry.", "Spins are opposed in all of the Mn1–Mn4 pairs at 2.40 Å and in all of the Mn2–Mn5 pairs at 2.42 Å.", "This is the lowest state found from 92 collinear starts. The list's distances and energies, per V or Mn atom, are from rougher runs with fewer k-points, on one structure from earlier in the search, far from the final one. With the two compared states relaxed and with the full k-points, this state lies 83 meV per V or Mn atom below the state that parallel spins led to. Some spins of a parallel start turned over by themselves, so there is no relaxed parallel state to compare with. The list leaves out further states, from −45 up.", "By our own fit to the orders' energies, the couplings compete. So a non-collinear order, which this search leaves out, may be lower."]}}